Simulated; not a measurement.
{"formula": "CaPt2Zn3", "space_group": "P6/mmm", "property": "optical response and colour of a metal", "method": {"name": "r²SCAN", "program": "dft", "known_error": "In our tests on 21 metals, its reflectance near 633 nm missed the measured one by 4 percentage points in the median, but by 19 to 28 in copper, TiN and AuAl₂, and in an earlier test by 38 in VN."}, "notes": ["The spectrum is that of independent particles, without local fields or spin–orbit coupling. The free electrons' damping isn't calculated, but taken as 0.1 eV. The transitions between bands are smeared by 0.1 eV, and their lifetimes, which would smooth peaks and dips, are left out.", "A reflectance is a flat surface's at normal incidence, and the colour is that of its mirror reflection in daylight. They and ε are means over polarisations. The film is free-standing and has that mean ε, and the sunlight is AM1.5G. The sphere is far smaller than the wavelength, and a value for a range is a mean over photon energy.", "The lowest plasmon is taken as the first energy at which ε₁ rises through zero with an ε₂ under 2, or under 5 if that zero is sharp. The strongest peak of energy loss can lie far higher."], "structure": {"cell": {"a": 9.327, "c": 4.2}, "sites": [["Ca", "1a", 0, 0, 0], ["Ca", "2d", "1/3", "2/3", 0.5], ["Pt", "6l", 0.1866, 0.3732, 0], ["Zn", "3f", 0.5, 0, 0], ["Zn", "6k", 0.2874, 0, 0.5]], "relaxed_in": "r²SCAN", "starting_structure": "a guess, made by putting other elements into another crystal's structure, and relaxing or resizing it with learned potentials"}, "values": {"unscreened_plasma_energy_of_free_electrons_eV": 4.74, "least_unscreened_plasma_energy_over_polarisations_eV": 3.58, "polarisation_of_plasmon_and_onset": "along c", "lowest_plasmon_eV": 7.54, "interband_onset_eV": null, "reflectance_percent": {"450 nm": 51, "550 nm": 66, "633 nm": 73, "650 nm": 73}, "permittivity_at_633_nm": {"ε1": -12, "ε2": 11}, "interband_ε2": {"0.5 eV": 101, "0.75 eV": 48, "1 eV": 27, "1.25 eV": 24, "1.5 eV": 17, "2 eV": 9.7, "3 eV": 6.3, "5 eV": 5.4}, "plasmonic_quality_−ε1/ε2_at_633_nm": 1.1, "colour_CIELAB": {"L*": 85, "a*": 1, "b*": 14, "C*": 14}, "sunlight_absorbed_by_an_opaque_piece_percent": 30, "daylight_through_a_10_nm_film_percent": 42, "width_of_hyperbolic_range_eV": 0.0, "absorption_of_a_small_sphere_in_water_um2_per_um3": {"400 to 700 nm": 32, "700 to 1350 nm": 4.1}, "mean_interband_ε2_from_800_to_2500_nm": 38}, "ground_state": {"method": "r²SCAN", "program": "dft", "energy_above_hull_meV_per_atom": 0, "magnetic_order": "none"}, "notes_on_the_results": {"notes": ["The free electrons' plasma energy is 4.74 eV (3.6 across c and 6.5 along c). The plasmon is given for light polarised along c, where the crystal conducts best. That polarisation's ε₁ first rises through zero at 3.57 eV, but with an ε₂ of 4.3 that is too damped to count as a plasmon. With such a loss a zero counts only if its width is under a fifth of its energy, and this one's width is 1.67 eV. The lowest zero that is sharp, or has little loss, is the plasmon at 7.54 eV. By axis, the lowest plasmons are: none under 8 eV (a zero at 4.74 eV is too damped) across c and 7.54 eV (a zero at 3.57 eV is too damped) along c.", "For light polarised along c, the ε₂ of the transitions between bands is already over 1 at 0.3 eV, the lowest energy that is looked at, so no onset is given. A clear window, in which it stays under 1 just above the plasmon, is looked for only where the plasmon lies under 5 eV.", "At 633 nm, by axis, ε is −10 + 13i across c and −16 + 6.2i along c. Depending on the polarisation, it reflects 67% across c and 84% along c, a contrast of 18 points by the unrounded values.", "The absorption of a small sphere of it in water has no strong, clear peak between 0.5 and 5 eV. The sphere's plasmon needs ε₁ near −3.5 and a small ε₂.", "From 3.57 eV to 4.18 eV, ε₁ is negative for one polarisation and positive for another, and that is the widest of several such stretches. But to count as hyperbolic it has to be larger in size than ε₂ in both, and no such range is 0.05 eV wide. Within that stretch it comes nearest at 4.10 eV, where ε is −0.54 + 6.6i across c and 0.55 + 6.3i along c."]}, "run_times": {"this_property": ["r²SCAN single point with independent-particle optics (18 atoms, 275 k-points, 263 bands, k·p interpolation between the k-points): 5.4 min on 4 vCPUs (AMD EPYC)."]}}